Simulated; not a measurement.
{"formula": "Sr2TiTaO6", "space_group": "P4/mmm", "property": "orbital make-up of the electronic states", "method": {"name": "r²SCAN+U (U = 1.4 eV on Ti), with Löwdin's projections of the states", "program": "our DFT code", "known_error": "In our tests on eleven compounds of Cr to Ni, VASP's U, which acts on other orbitals than our DFT code's, gave the d states 1 to 9 points more of the valence edge, in one made the lowest empty state another band's, and moved the d states' centre up by up to 0.4 eV and the anion's p down by up to 0.6 in the five where those were compared, while another choice of orbitals often changes a share by 10 to 60% of itself."}, "notes": ["Our DFT code projects the states on free atoms' orbitals, made orthogonal by Löwdin's method, and our own script averages over energy, so counts and shares are approximate.", "A shell's centre is the mean energy of the middle 80% of its filled states, over all its element's atoms, and its marks are the means around their 10% and 90% points. Its count includes its share of the bonds, so a formally empty shell has one too.", "What a shell has below the lowest energy that is counted, as in the 2s bands of N, O and F, is left out, so its count can be short.", "Energies are from the Fermi level, and states are counted down to −12 eV. A shell may have gaps between its marks, so its centre is a mean and needn't be a level. Weight in a distant band can pull a mark far out, and the centre too.", "The U lowers the filled states of the shell that it acts on and raises the empty ones, so these figures depend on its size.", "Densities of states are of both spins, and are converged to about 5%, except beside narrow peaks and in dips. Those at the Fermi level are averaged over about 0.1 eV, so beside a steep edge they take in its tail.", "The rest of the states lies in shells that aren't named, such as most elements' outer s, or in no orbital, as between the atoms. Most metals' empty p shells aren't projected on, so their neighbours' counts and shares take in part of that weight.", "The empty d shell of Sr is projected on for the shares, and not for the counts.", "The d shell of Sr is wide enough to take in part of the neighbours' states, so its weight at the Fermi level can be too high.", "These states are calculated without spin–orbit coupling, which would split Ta 5d.", "The remaining notes are on the crystal's structure and ground state.", "r²SCAN+U can choose the wrong magnetic order, or give one to a crystal that really has none.", "A U can give moments to a compound with one d electron that really has none, as it does the metal SrVO₃, and VO₂, whose ions really pair."], "caution": "The crystal's structure or ground state is in some doubt; see the notes after the results.", "values": {"filled_shells": {"Ti 3d": {"electrons_per_atom": 2.1, "centre_eV": -4.84, "lower_mark_eV": -7.2, "upper_mark_eV": -0.2}, "Ta 5d": {"electrons_per_atom": 2.5, "centre_eV": -7.05, "lower_mark_eV": -8.7, "upper_mark_eV": -1.9}, "O 2p": {"electrons_per_atom": 5.1, "centre_eV": -5.82, "lower_mark_eV": -7.9, "upper_mark_eV": -4.2}}, "states_at_the_fermi_level_per_eV_per_atom": 0.13, "mean_states_per_eV_per_atom_in_ranges_from_the_fermi_level": {"−1.5 to 0 eV": 0.067, "−0.3 to 0 eV": 0.15, "0 to 0.3 eV": 0.15, "0 to 1.5 eV": 0.33}, "shares_at_the_fermi_level_percent": {"Ti 3d": 59, "Ta 5d": 27, "O 2p": 9, "Sr 4d": 3, "the rest": 1}, "states_at_the_fermi_level_per_eV_per_atom_of_its_element": {"Sr 4d": 0.019, "Ti 3d": 0.78, "Ta 5d": 0.36, "O 2p": 0.021}}, "structure": {"cell": {"a": 3.979, "c": 8.007}, "sites": [["Sr", "2g", 0, 0, 0.2301], ["Ti", "1c", 0.5, 0.5, 0], ["Ta", "1d", 0.5, 0.5, 0.5], ["O", "2e", 0, 0.5, 0.5], ["O", "2f", 0, 0.5, 0], ["O", "2h", 0.5, 0.5, 0.254]], "relaxed_in": "r²SCAN+U (U = 1.4 eV on Ti)", "starting_structure": "a calculated one from the Alexandria database"}, "ground_state": {"method": "r²SCAN+U", "program": "our DFT code", "energy_above_hull_meV_per_atom": 15, "magnetic_order": "antiferromagnetic"}, "notes_on_the_results": {"notes": ["Within 1.5 eV of the Fermi level the density of states, per eV and atom and averaged over about 0.1 eV, is highest (0.52) at +1.05 eV. Unaveraged, it is under 0.002, as in a gap or a very light band, from about −3.38 to −0.78 eV.", "The remaining notes are on the crystal's structure and ground state.", "The crystal lies 15 meV per atom above another structure of this formula, one from Alexandria in space group R-3m.", "The electrons with a U may settle in several states, and this is the lowest that a search found in this cell.", "The crystal comes out as a metal with its U, which suits insulators: a U favours moments, and an order of charges or orbitals that would open a gap can be missed."]}, "run_times": {"this_property": ["Our DFT code, r²SCAN+U single point with density of states, 2 runs (20 atoms, 243 k-points, 1,156-point k-mesh for the density of states, spin-polarised): 49 to 59 s each on 16 vCPUs (Intel Xeon).", "Of these, the runs added for the analysis of the shells (methods run: r²SCAN+U) used 16 vCPU-minutes.", "Of these, the runs added for the analysis of the Fermi level (methods run: r²SCAN+U) used 13 vCPU-minutes.", "A calculation may also rest on runs that weren't added for it."]}}